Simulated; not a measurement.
{"formula": "SrCaMo2O8", "space_group": "I-4m2", "property": "quasiparticle band gap", "method": {"name": "G₀W₀ from r²SCAN, without phonons or spin–orbit coupling, but for the values that name the coupling", "program": "dft", "known_error": "In our tests on 47 oxides of early transition metals, G₀W₀ from r²SCAN was nearly always too wide: by 0.3 eV on average against ten band gaps, and by 1.2 against 37 edges of absorption. With Ti, V or Cr that is probably partly because our basis is incomplete."}, "notes": ["For the gap with spin–orbit coupling, each band edge is moved as the coupling moves it in r²SCAN.", "Excitons absorb light below this gap: by some tens of meV in a covalent semiconductor, by up to several tenths of an eV in an oxide, and by 1 to 4 eV where molecular ions or separate groups, such as NO₂⁻ or VO₄³⁻, hold them.", "The DFT code gives the quasiparticle levels, and our own scripts extrapolate them in plane waves and k-points and interpolate them onto a denser mesh of k-points.", "Coordinates of k are in the reciprocal axes of the conventional cell."], "caution": "Some of these results are doubtful; see the notes after them.", "values": {"band_gap_eV": 6.6, "gap_type": "direct, or nearly so", "valence_top_at": "Γ", "conduction_bottom_at": "Γ", "least_direct_gap_eV": 6.6, "numerical_error_eV": 0.06, "quasiparticle_weight_at_valence_top": 0.76, "quasiparticle_weight_at_conduction_bottom": 0.81, "gap_between_the_same_states_in_r²SCAN_eV": 4.28, "gap_between_the_same_states_with_bare_exchange_eV": 14.4, "band_gap_with_spin_orbit_eV": 6.6, "least_direct_gap_with_spin_orbit_eV": 6.6}, "structure": {"cell": {"a": 7.53, "c": 6.707}, "sites": [["Sr", "2a", 0, 0, 0], ["Ca", "2c", 0, 0.5, 0.25], ["Mo", "2b", 0, 0, 0.5], ["Mo", "2d", 0, 0.5, 0.75], ["O", "8i", 0.187, 0, 0.6598], ["O", "8i", 0.3184, 0, 0.084]], "relaxed_in": "r²SCAN", "starting_structure": "a calculated one from the Alexandria database"}, "ground_state": {"method": "r²SCAN", "program": "dft", "energy_above_hull_meV_per_atom": 51, "band_gap_eV": 4.28, "magnetic_order": "none"}, "notes_on_the_results": {"notes": ["Other k-points, in another valley or along a flat band, lie so near an edge in energy that whether the gap is direct is too close to tell. Taken at face value, the valence band is about as high at a point near k = (0.25, 0, 0.25) as at Γ.", "On 64 k-points, with the screening and the empty bands cut off at 100 eV, G₀W₀'s gap is an unconverged 6.46 eV. Extrapolating the mesh, from 32 and 64 points, changes that by 0.00 eV. Extrapolating the basis, by runs with harder PAW files and cutoffs of up to 260 eV on a coarser mesh, and by a remainder that is fitted to higher cutoffs in small cells, changes it by +0.15 eV. The numerical error is about ±0.06 eV, mostly from the basis.", "Spin–orbit coupling changes r²SCAN's gap by under 0.02 eV."]}, "run_times": {"this_property": ["G₀W₀@r²SCAN quasiparticle energies with their ground state, 5 runs (12 atoms): from 6 s (3 k-points, 480 bands, 100 eV screening cutoff) to 1.9 min (3 k-points, 1,858 bands, 260 eV screening cutoff) on 4 vCPUs (Intel Xeon), summing to 3.9 min.", "G₀W₀@r²SCAN quasiparticle energies with their ground state (12 atoms, 4×4×4 k-mesh, 480 bands, 100 eV screening cutoff): 65 s on 16 vCPUs (Intel Xeon).", "r²SCAN single point with band energies (12 atoms, 45 k-points, bands at 1 k-point): 7 s on 4 vCPUs (Intel Xeon).", "r²SCAN+SOC single point with band energies (12 atoms, 45 k-points, with a search for the band edges over many further k-points): 29 s on 16 vCPUs (Intel Xeon).", "Together these used 41 vCPU-minutes."]}}